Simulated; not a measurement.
{"formula": "Tl3ScPu3S8", "space_group": "R-3m", "property": "Bader charges", "method": {"name": "r²SCAN+rVV10, with Bader's analysis of the density", "program": "our DFT code", "known_error": "In our tests on over 100 crystals, our DFT code's and VASP's mean charges of an element differed by 0.01 e in the median, and by about 0.3 e at most, in perchlorates, where our DFT code's match a calculation with all the electrons."}, "notes": ["A Bader charge is not an oxidation state: in a salt it's usually smaller, and in an alloy it also counts how the atoms share the space.", "Our own script averages the atoms' charges, and gives any maximum of the density on a bond between two like atoms of a non-metal or metalloid to those atoms.", "Electrons between the atoms, as in an electride, count as an atom's unless the density has a maximum there.", "The values leave out spin–orbit coupling.", "The remaining notes are on the crystal's structure and ground state.", "A partly filled 5f shell has several states in r²SCAN, and a calculation can end in one that is up to 0.1 eV per atom above the lowest, with another gap and another ranking of the magnetic orders.", "r²SCAN+rVV10 can give a metal moments that are too large, or that the real one lacks, and can choose the wrong order."], "caution": "The crystal's structure or ground state is in some doubt; see the notes after the results.", "values": {"mean_charges_e": {"Tl": 0.63, "Sc": 1.88, "Pu": 1.87, "S": -1.17}, "mean_basin_volumes_Å3": {"Tl": 30.8, "Sc": 10.4, "Pu": 19.8, "S": 29.6}}, "structure": {"cell": {"a": 7.967, "c": 22.286}, "sites": [["Tl", "9d", 0.5, 0, 0.5], ["Sc", "3a", 0, 0, 0], ["Pu", "9e", 0.5, 0, 0], ["S", "6c", 0, 0, 0.2656], ["S", "18h", 0.1593, 0.8407, 0.0638]], "relaxed_in": "r²SCAN+rVV10", "starting_structure": "a calculated one from the Alexandria database"}, "ground_state": {"method": "r²SCAN+rVV10", "program": "our DFT code", "energy_above_hull_meV_per_atom": 28, "magnetic_order": "antiferromagnetic", "kind_of_order_is_decided_in_this_method": false}, "notes_on_the_results": {"notes": ["The basins leave out 2% of the cell, where the density is under 0.001 electrons per bohr³.", "The remaining notes are on the crystal's structure and ground state.", "The ground state's moments on plutonium are the spins alone, without the orbital moments that spin–orbit coupling brings. The real moments on plutonium, and their order, may be quite different, or they may vanish.", "The magnetic order is undecided, since the lowest states are too close to rank with confidence.", "The ground state's Fermi level lies less than 0.1 eV below a gap of about 0.3 eV, with 2 holes between them for every 30 atoms. r²SCAN puts the filled 5f levels of plutonium too high and the empty ones too low, which can close a gap.", "Spin–orbit coupling takes the ground state's density of states at the Fermi level from 0.52 to 0.62 per eV per atom."]}, "run_times": {"this_property": ["Our DFT code, r²SCAN+rVV10 single point with Bader charges (30 atoms, 200 k-points, spin-polarised): 3.1 min on 16 vCPUs (Intel Xeon)."]}}